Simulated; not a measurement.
{"formula": "C24H24N2O2", "space_group": "P-1", "property": "orbital make-up of the electronic states", "method": {"name": "r²SCAN+rVV10, with Löwdin's projections of the states", "program": "our DFT code", "known_error": "In our tests on 61 crystals, our DFT code and VASP agreed within 0.05 eV on a centre and 1 point on a share nine times in ten, but another choice of orbitals often changes a share by 10 to 60% of itself, and typically moves a centre by 0.1 eV, or by 0.3 for an early metal's d and 0.7 for a metal's p."}, "notes": ["Our DFT code projects the states on free atoms' orbitals, made orthogonal by Löwdin's method, and our own script averages over energy, so counts and shares are approximate.", "A shell's centre is the mean energy of the middle 80% of its filled states, over all its element's atoms, and its marks are the means around their 10% and 90% points. Its count includes its share of the bonds, so a formally empty shell has one too.", "What a shell has below the lowest energy that is counted, as in the 2s bands of N, O and F, is left out, so its count can be short.", "Energies are from the valence-band top, and states are counted down to −12 eV. A shell may have gaps between its marks, so its centre is a mean and needn't be a level. Weight in a distant band can pull a mark far out, and the centre too.", "The shares of the highest filled and the lowest empty state are means over any states that are degenerate with them. Those within 0.3 eV can differ, since a flatter band nearby can outweigh that state.", "The rest of the states lies in shells that aren't named, such as most elements' outer s, or in no orbital, as between the atoms.", "The remaining notes are on the crystal's structure and ground state.", "In a crystal of molecules, the gap in r²SCAN+rVV10 was typically 35 to 45% narrower than by G₀W₀ in our tests."], "values": {"filled_shells": {"C 2p": {"electrons_per_atom": 2.8, "centre_eV": -4.33, "lower_mark_eV": -8.9, "upper_mark_eV": -0.6}, "H 1s": {"electrons_per_atom": 0.7, "centre_eV": -5.23, "lower_mark_eV": -9.6, "upper_mark_eV": -2.4}, "O 2p": {"electrons_per_atom": 4.7, "centre_eV": -2.58, "lower_mark_eV": -6.2, "upper_mark_eV": -0.4}, "N 2p": {"electrons_per_atom": 3.8, "centre_eV": -5.03, "lower_mark_eV": -9.7, "upper_mark_eV": -0.4}}, "shares_within_0.3_eV_of_the_valence_band_top_percent": {"C 2p": 77, "N 2p": 11, "O 2p": 9, "H 1s": 2, "the rest": 1}, "shares_within_0.3_eV_of_the_conduction_band_bottom_percent": {"C 2p": 75, "O 2p": 11, "N 2p": 9, "H 1s": 1, "the rest": 4}, "shares_of_the_highest_filled_state_percent": {"C 2p": 70, "N 2p": 21, "O 2p": 5, "H 1s": 2, "the rest": 1}, "shares_of_the_lowest_empty_state_percent": {"C 2p": 77, "O 2p": 10, "N 2p": 9, "H 1s": 1, "the rest": 4}}, "structure": {"cell": {"a": 5.167, "b": 9.64, "c": 9.692, "alpha": 98.15, "beta": 98.23, "gamma": 101.78}, "sites": [["C", "2i", 0.0312, 0.0777, 0.3901], ["C", "2i", 0.0783, 0.1575, 0.2715], ["C", "2i", 0.1192, 0.6495, 0.3571], ["C", "2i", 0.1225, 0.7217, 0.9087], ["C", "2i", 0.1411, 0.7324, 0.2513], ["C", "2i", 0.2176, 0.0105, 0.6067], ["C", "2i", 0.2481, 0.0876, 0.4976], ["C", "2i", 0.271, 0.5468, 0.3691], ["C", "2i", 0.3163, 0.7151, 0.1566], ["C", "2i", 0.3311, 0.8013, 0.0393], ["C", "2i", 0.4456, 0.5281, 0.2749], ["C", "2i", 0.4678, 0.6117, 0.1697], ["H", "2i", -0.0172, 0.6659, 0.4297], ["H", "2i", 0.0212, 0.8119, 0.2425], ["H", "2i", 0.0801, 0.2916, 0.0676], ["H", "2i", 0.155, 0.6137, 0.8774], ["H", "2i", 0.2545, 0.4818, 0.4513], ["H", "2i", 0.3096, 0.8166, 0.7542], ["H", "2i", 0.2917, 0.9074, 0.0724], ["H", "2i", 0.388, 0.0211, 0.6901], ["H", "2i", 0.4402, 0.1572, 0.4958], ["H", "2i", 0.3935, 0.4022, 0.9025], ["H", "2i", 0.4373, 0.5526, 0.7167], ["H", "2i", 0.4692, 0.182, 0.9897], ["O", "2i", 0.301, 0.1797, 0.2345], ["N", "2i", 0.1327, 0.7979, 0.7904]], "relaxed_in": "r²SCAN+rVV10", "starting_structure": "a measured one from the Crystallography Open Database"}, "ground_state": {"method": "r²SCAN+rVV10", "program": "our DFT code", "energy_above_hull_meV_per_atom": 139, "magnetic_order": "none"}, "notes_on_the_results": {"notes": ["The remaining notes are on the crystal's structure and ground state.", "Its volume ends 5% smaller than in the measured structure from which it began. The calculation leaves out thermal and zero-point expansion."]}, "run_times": {"this_property": ["Our DFT code, r²SCAN+rVV10 single point with density of states (52 atoms, 45 k-points, 396-point k-mesh for the density of states): 78 s on 16 vCPUs (AMD EPYC)."]}}